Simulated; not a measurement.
{"formula": "Cr2FeRh9", "space_group": "P4/mmm", "property": "electric field gradients and quadrupole couplings", "method": {"name": "r²SCAN", "program": "dft", "known_error": "In our tests on 74 crystals, none a known magnet or with a U, 83 quadrupole couplings lay typically 10% from the measured ones, but small ones can be far off, and in four salts with nearly degenerate d orbitals Fe's Mössbauer splittings were mostly 1.6 to 3 times too large."}, "notes": ["The gradients are those of the magnetic state, whose order, uneven filling of the orbitals or slight distortion can give a site a gradient or an asymmetry that the structure's symmetry forbids.", "The remaining notes are on the crystal's structure and ground state.", "r²SCAN puts the magnetic metals Cr, Fe and Co too low in energy beside many of their compounds, so one that has been made can seem unstable, most of all where that element is among its competing phases.", "r²SCAN can give a metal moments that are too large, or that the real one lacks, and can choose the wrong order."], "caution": "Some of these results are doubtful; see the notes after them.", "values": {"sites": null}, "structure": {"cell": {"a": 3.782, "c": 11.356}, "sites": [["Cr", "2g", 0, 0, 0.3339], ["Fe", "1a", 0, 0, 0], ["Rh", "1c", 0.5, 0.5, 0], ["Rh", "2e", 0, 0.5, 0.5], ["Rh", "2h", 0.5, 0.5, 0.3331], ["Rh", "4i", 0, 0.5, 0.1663]], "relaxed_in": "r²SCAN", "starting_structure": "a calculated one from the Alexandria database"}, "ground_state": {"method": "r²SCAN", "program": "dft", "energy_above_hull_meV_per_atom": 8, "magnetic_order": "ferrimagnetic"}, "notes_on_the_results": {"notes": ["The gradients are for atoms at rest. Vzz is the tensor's principal value of largest size, in 10²¹ V/m², and η its asymmetry. C_Q is the size of eQVzz/h, for ⁵³Cr, which has spin 3/2 and Q = −150 mb (Stone, IAEA, INDC(NDS)-0833, 2021). A site's number counts its element's sites in the structure's order. None is given as a value, since a gradient at Cr didn't settle.", "The gradient at Cr didn't settle, since its Vzz of about −0.05 changes by 0.04 on a coarser mesh of k-points.", "Vzz at other sites: Fe −0.93, Rh1 −0.43, Rh2 −2.10, Rh3 −2.28, Rh4 −1.18.", "At another element's site that isn't called unsure, a coarser mesh of k-points may change the gradient by up to a quarter, or by 0.04 × 10²¹ V/m² where it is small."]}, "run_times": {"this_property": ["r²SCAN single point with electric field gradients, 2 runs (12 atoms, spin-polarised): 33 s (486 k-points) and 52 s (1,152 k-points) on 16 vCPUs (AMD EPYC)."]}}